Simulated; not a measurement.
{"material": "amorphous HfSiO₄", "defect": "As in place of Hf", "method": "These results are calculated by density functional theory, in the hybrid HSE06 unless a key names another functional. The film is modelled by 6 periodic cells, with no surface, which were chosen from 8 for a low energy, a wide gap and few dangling bonds. First the learned potential PET-MAD-S 1.6 quenched them from the melt at about 70 K/ps, with springs to keep hot anions from pairing. r²SCAN then aged each by keeping whichever of over 100 local disturbances lowered it, and r²SCAN+rVV10 relaxed it to zero stress. Plain r²SCAN then relaxed its atoms once more. Each site is a random Hf atom of a cell. The film only relaxes about the defect, and isn't melted or annealed with it, so an impurity that was there during growth may be bonded otherwise. Our plane-wave PAW DFT code relaxed each charge at fixed volume and spin, first in r²SCAN (500 eV) from distorted starts and from the neighbouring charges' structures, and then in HSE06 (450 eV) from the best of those, at Γ. Spin–orbit coupling and zero-point motion are left out. Charged cells have Kumagai and Oba's correction, and vertical levels that of Gake et al., both in our own code, with the film's dielectric constants from perturbation theory in r²SCAN, at Γ in one to three of its cells.", "known_error": "In our tests, mostly on vacancies, H and main-group guests in oxides and nitrides, a site's thermodynamic level in HSE06 moved by 0.05 eV in VASP at the same structures (root mean square), by 0.2 in a cell four times as large, and by 0.2 with 60% more starts, which moved a mean of six sites by 0.1. Most hardly moved, and a few by 1 eV or more. Those starts moved HSE06's vertical levels by 0.4 eV, and formation energies in both HSE06 and r²SCAN by 0.2, apart from two sites in Si₃N₄. Where we compared them, HSE06's gaps of such cells lay from about 1.5 eV under measured ones (SiO₂ and AlN) to about 1 over (Nb₂O₅), so whether a level near an edge is in a real film's gap isn't settled.", "check_against_measurements": "In HSE06, eleven vertical levels in amorphous oxides were 0.9 eV from measured absorption, photoemission and detrapping energies (root mean square), which misses our bar of 0.6, though an absorption also has the attraction that these leave out. The error in a change was 1.2 eV, against 2.1 for predicting none. HSE06's thermodynamic levels in two silicate glasses failed against redox potentials in melts: under 80% of pairs were in order, and changes were worse than predicting none. A melt compensates each charge and these cells don't, and the errors follow the defect's charge, by about 1 eV for each unit.", "definitions": "A level is the Fermi level at which two relaxed charges are equal in energy, whatever barrier lies between them. A vertical level keeps the atoms of its first charge, and has no attraction between electron and hole. Each method's edges are its own highest filled and lowest empty levels of the same cell with nothing added. They can be tail states, and they and the film's own traps can lie on the miscoordinated atoms that a fast quench leaves. U is the level at which a charge gains an electron less that at which it loses one. It is given only at sites where every carrier is on or beside the defect, and the spin on the As changes in both steps with no bond between anions made or broken, so its mean needn't be the difference of the mean levels. A carrier counts as spread if under about half of it lies in a sphere of 15 atoms' volume. So small a cell can't hold a shallow, hydrogen-like state. A state with no unpaired electron is spin-restricted. Each method has its own state of each charge, which is the lowest that it found, except that one with a spread carrier has to be 0.7 eV lower to count, and one with a carrier trapped elsewhere 0.5 eV. Charges that weren't tried can be lower, as the film itself can trap further carriers. A bond is any contact within 0.45 Å of the covalent radii's sum that no third atom bridges at over 80°. Formation energies have the Fermi level at the method's own valence edge, and exchange atoms with black As and hcp Hf. They leave out what the glass itself gained, where undoing the defect shows a gain. If the As held all the change, its formal valence would be the charge plus 4. An atom's spin or share is that in its Voronoi cell.", "charges_tried": ["+1", "0", "−1"], "site": "6 of 6", "place_angstrom": [9.31, 4.44, 9.1], "bonds_of_the_Hf_that_was_there_in_r2scan": "O at 1.95, O at 1.98, O at 2.07, O at 2.10, O at 2.30, O at 2.67 Å", "the_host_cells_atoms_by_number_of_bonds_in_r2scan": {"Hf": {"5": 3, "6": 12, "7": 3}, "O": {"2": 36, "3": 36}, "Si": {"4": 18}}, "structure_before_relaxing_made_from_the_r2scan_host": {"lattice_angstrom": [[11.503, -0.005, 0.246], [-0.005, 11.708, -0.087], [0.246, -0.087, 11.244]], "positions_angstrom": {"Hf1": [4.73, 9.12, 5.4], "Hf2": [11.22, 11.03, 1.56], "Hf3": [3.26, 10.63, 8.06], "Hf4": [6.1, 2.56, 10.02], "Hf5": [11.15, 4.14, 5.41], "Hf6": [0.31, 0.24, 9.45], "Hf7": [7.0, 9.18, 3.42], "Hf8": [7.96, 3.81, 1.02], "Hf9": [5.01, 0.48, 4.88], "Hf10": [8.44, 10.36, 5.98], "Hf11": [10.75, 2.57, 1.66], "Hf12": [3.76, 6.9, 3.51], "Hf13": [0.2, 5.58, 2.58], "Hf14": [6.19, 4.19, 4.73], "Hf15": [1.15, 3.53, 7.86], "Hf16": [8.78, 1.14, 3.91], "Hf17": [2.84, 3.65, 4.81], "O18": [5.08, 11.12, 8.54], "O19": [7.39, 2.62, 5.31], "O20": [8.07, 10.08, 10.47], "O21": [9.92, 3.2, 11.4], "O22": [4.56, 1.51, 2.3], "O23": [4.51, 2.45, 4.93], "O24": [8.38, 10.76, 4.04], "O25": [1.13, 10.72, 4.95], "O26": [1.14, 11.14, 7.56], "O27": [5.47, 7.88, 3.83], "O28": [8.85, 7.53, 6.06], "O29": [4.18, 7.17, 1.52], "O30": [2.45, 2.82, 10.64], "O31": [10.13, 10.99, 9.15], "O32": [10.37, 10.15, 6.42], "O33": [10.85, 6.95, 7.58], "O34": [1.98, 6.53, 2.33], "O35": [0.61, 4.25, 0.92], "O36": [5.68, 4.45, 6.58], "O37": [0.27, 2.0, 8.65], "O38": [9.81, 2.66, 5.28], "O39": [4.0, 8.75, 7.37], "O40": [4.64, 1.43, 10.72], "O41": [2.02, 6.72, 7.61], "O42": [6.63, 2.12, 0.71], "O43": [2.31, 2.56, 3.18], "O44": [0.53, 8.11, 9.31], "O45": [8.84, 2.58, 2.45], "O46": [6.76, 9.24, 5.72], "O47": [8.51, 5.93, 8.13], "O48": [2.34, 0.88, 1.07], "O49": [6.34, 3.58, 2.67], "O50": [1.36, 5.11, 4.4], "O51": [9.48, 10.23, 1.32], "O52": [10.56, 0.79, 2.93], "O53": [6.78, 1.02, 3.3], "O54": [6.97, 9.44, 1.51], "O55": [10.72, 6.71, 1.57], "O56": [3.85, 10.98, 6.02], "O57": [3.78, 7.14, 5.62], "O58": [7.65, 5.52, 4.67], "O59": [10.01, 5.72, 10.44], "O60": [7.64, 3.94, 10.27], "O61": [2.98, 5.41, 11.24], "O62": [4.44, 6.16, 8.07], "O63": [8.8, 0.68, 6.1], "O64": [1.87, 8.01, 0.22], "O65": [6.29, 0.24, 6.39], "O66": [1.07, 8.8, 6.71], "O67": [2.98, 0.01, 3.55], "O68": [2.47, 0.39, 9.62], "O69": [3.12, 4.03, 7.05], "O70": [11.27, 0.98, 0.4], "O71": [0.74, 10.19, 10.8], "O72": [3.01, 9.03, 3.99], "O73": [6.84, 1.36, 8.74], "O74": [4.89, 3.74, 9.03], "O75": [7.73, 10.74, 7.99], "O76": [4.26, 5.01, 4.05], "O77": [1.16, 2.95, 5.82], "O78": [8.34, 5.67, 1.42], "O79": [8.46, 7.83, 3.58], "O80": [10.28, 5.95, 4.47], "O81": [1.17, 4.69, 9.47], "O82": [10.96, 4.36, 7.49], "O83": [5.42, 10.47, 3.91], "O84": [8.8, 7.98, 0.19], "O85": [8.98, 8.61, 8.41], "O86": [11.08, 3.72, 3.33], "O87": [8.7, 2.96, 7.78], "O88": [1.09, 10.15, 2.43], "O89": [2.82, 9.36, 9.46], "Si90": [2.98, 1.28, 2.51], "Si91": [8.6, 2.3, 6.36], "Si92": [3.53, 7.18, 7.22], "Si93": [1.56, 8.88, 10.3], "Si94": [0.46, 10.25, 6.33], "Si95": [6.07, 2.03, 2.23], "Si96": [6.41, 0.03, 7.99], "Si97": [2.75, 6.85, 0.89], "Si98": [9.26, 7.24, 7.6], "Si99": [3.07, 1.34, 10.81], "Si100": [0.71, 7.64, 7.78], "Si101": [1.84, 4.31, 10.87], "Si102": [9.43, 6.55, 0.59], "Si103": [4.55, 4.57, 7.71], "Si104": [8.79, 6.67, 4.64], "Si105": [8.82, 10.08, 9.07], "Si106": [8.27, 9.43, 0.6], "Si107": [2.06, 10.32, 3.7], "As108": [9.31, 4.44, 9.1]}}, "gap_in_hse06_ev": 5.85, "gap_in_r2scan_ev": 4.68, "levels": [{"charges": "+1/0", "above_valence_edge_in_hse06_ev": 2.56, "below_conduction_edge_in_hse06_ev": 3.29, "above_valence_edge_in_r2scan_ev": 1.64}, {"charges": "0/−1", "above_valence_edge_in_hse06_ev": 1.83, "below_conduction_edge_in_hse06_ev": 4.03, "above_valence_edge_in_r2scan_ev": 1.06}, {"charges": "+1/−1", "above_valence_edge_in_hse06_ev": 2.19, "below_conduction_edge_in_hse06_ev": 3.66, "above_valence_edge_in_r2scan_ev": 1.35}], "vertical_levels": [{"from_charge": "0", "to_charge": "+1", "above_valence_edge_in_hse06_ev": 0.12, "below_conduction_edge_in_hse06_ev": 5.73}, {"from_charge": "0", "to_charge": "−1", "above_valence_edge_in_hse06_ev": 3.76, "below_conduction_edge_in_hse06_ev": 2.09}, {"from_charge": "−1", "to_charge": "0", "above_valence_edge_in_hse06_ev": 0.32, "below_conduction_edge_in_hse06_ev": 5.54}], "u_by_charge_in_hse06_ev": {"0": -0.73}, "states_in_hse06": [{"charge": "+1", "unpaired_electrons": 0, "lowest_of_the_charges_tried_at_fermi_levels": "below 2.19 eV", "formation_energy_in_r2scan_ev": 7.06, "correction_included_in_hse06_ev": 0.03, "bonds_of_the_added_As": "O at 1.65, O at 1.68, O at 1.70, O at 1.71 Å", "other_minima": [{"uncorrected_energy_over_this_in_hse06_ev": 0.29, "unpaired_electrons": 0}], "unpaired_electrons_tried_in_either_method": [0], "starts": {"HSE06": 2, "r²SCAN": 8}, "largest_force_ev_per_angstrom": 0.031, "relaxed_positions_of_atoms_that_moved_over_0.15_angstrom": {"Hf1": [4.73, 9.36, 5.38], "Hf2": [11.14, 10.89, 1.55], "Hf3": [3.34, 10.64, 8.22], "Hf4": [6.46, 2.58, 9.61], "Hf5": [10.91, 4.29, 5.36], "Hf6": [0.38, 0.07, 9.5], "Hf7": [7.01, 9.33, 3.44], "Hf8": [8.07, 3.75, 1.11], "Hf9": [5.21, 0.76, 5.34], "Hf10": [8.36, 10.71, 6.01], "Hf11": [10.9, 2.49, 1.72], "Hf12": [3.74, 7.09, 3.48], "Hf14": [5.95, 4.23, 4.54], "Hf15": [1.1, 3.51, 8.15], "Hf16": [8.66, 1.1, 3.68], "Hf17": [2.67, 3.78, 4.93], "O18": [5.22, 10.76, 8.71], "O19": [6.96, 2.35, 5.08], "O20": [8.08, 9.82, 10.39], "O21": [10.08, 3.19, 11.57], "O23": [4.31, 2.52, 5.02], "O26": [1.18, 10.86, 7.64], "O27": [5.39, 8.19, 3.75], "O28": [8.7, 7.18, 6.11], "O30": [2.41, 2.91, 10.22], "O31": [10.21, 10.81, 9.23], "O32": [10.28, 10.44, 6.44], "O33": [10.89, 6.5, 7.45], "O35": [0.79, 4.15, 1.0], "O36": [5.54, 4.57, 6.4], "O37": [0.48, 1.77, 8.59], "O38": [9.19, 3.52, 5.85], "O39": [3.83, 8.84, 7.24], "O40": [4.73, 1.66, 10.33], "O41": [2.01, 6.74, 7.31], "O42": [6.57, 2.44, 0.45], "O44": [0.55, 8.03, 9.09], "O45": [9.0, 2.76, 2.59], "O46": [6.78, 9.38, 5.67], "O47": [8.53, 5.8, 8.31], "O48": [2.46, 1.35, 0.94], "O50": [1.26, 5.26, 4.43], "O53": [7.04, 0.91, 2.57], "O56": [3.98, 11.25, 6.25], "O57": [3.96, 7.23, 5.54], "O58": [7.45, 5.52, 4.42], "O60": [8.06, 3.96, 10.16], "O61": [3.12, 5.31, 11.32], "O63": [8.86, 1.02, 5.83], "O64": [1.76, 7.78, 0.08], "O65": [6.57, 0.22, 6.81], "O66": [0.59, 8.66, 6.45], "O67": [2.74, 0.03, 3.28], "O71": [0.7, 10.0, 10.81], "O73": [7.15, 0.74, 9.42], "O74": [5.14, 3.88, 8.93], "O75": [7.86, 10.35, 8.02], "O76": [4.1, 5.07, 3.98], "O77": [0.87, 3.35, 6.1], "O80": [10.15, 5.96, 4.32], "O81": [1.14, 4.9, 9.59], "O82": [10.47, 3.92, 8.46], "O83": [5.47, 10.9, 4.12], "O85": [9.32, 8.35, 8.44], "O86": [11.15, 3.65, 3.5], "O87": [7.49, 2.71, 7.76], "O88": [0.89, 10.0, 2.53], "Si91": [8.09, 2.44, 6.33], "Si93": [1.52, 8.72, 10.2], "Si95": [6.06, 2.02, 1.96], "Si96": [6.61, -0.3, 8.39], "Si98": [9.32, 7.01, 7.56], "Si99": [3.2, 1.52, 10.64], "Si100": [0.63, 7.51, 7.57], "Si104": [8.63, 6.61, 4.56], "Si105": [8.99, 9.8, 9.08], "As108": [9.35, 4.73, 9.36]}}, {"charge": "0", "unpaired_electrons": 1, "carriers": "on or beside the defect", "formation_energy_in_r2scan_ev": 8.7, "bonds_of_the_added_As": "O at 1.74, O at 1.79, O at 1.79, O at 1.99 Å", "atoms_with_most_spin": [{"atom": "As108", "spin": 0.42}, {"atom": "O87", "spin": 0.18, "from_the_added_atom_angstrom": 2.0, "bonds": "Si at 1.59, As at 1.99 Å"}, {"atom": "O59", "spin": 0.14, "from_the_added_atom_angstrom": 1.8, "bonds": "Si at 1.64, As at 1.79 Å"}], "other_minima": [{"uncorrected_energy_over_this_in_hse06_ev": 0.38, "unpaired_electrons": 1}], "unpaired_electrons_tried_in_either_method": [1], "starts": {"HSE06": 2, "r²SCAN": 18}, "largest_force_ev_per_angstrom": 0.035, "relaxed_positions_of_atoms_that_moved_over_0.15_angstrom": {"Hf10": [8.36, 10.54, 6.05], "O26": [1.13, 10.97, 7.61], "O28": [8.86, 7.27, 6.16], "O33": [10.72, 6.86, 7.93], "O39": [3.82, 8.77, 7.33], "O44": [0.67, 8.18, 9.29], "O47": [8.28, 5.93, 8.33], "O55": [10.65, 6.6, 1.45], "O59": [9.82, 5.66, 10.36], "O63": [8.81, 0.84, 6.22], "O66": [0.76, 8.66, 6.61], "O78": [8.19, 5.72, 1.39], "O82": [11.1, 4.45, 7.27], "O87": [8.51, 3.28, 7.77], "O89": [2.95, 9.46, 9.58], "Si91": [8.57, 2.47, 6.41], "Si98": [9.16, 7.17, 7.73], "As108": [8.95, 4.58, 9.21]}}, {"charge": "−1", "unpaired_electrons": 0, "carriers": "on or beside the defect", "lowest_of_the_charges_tried_at_fermi_levels": "above 2.19 eV", "formation_energy_in_r2scan_ev": 9.75, "correction_included_in_hse06_ev": 0.32, "bonds_of_the_added_As": "O at 1.77, O at 1.81, O at 1.86 Å", "unpaired_electrons_tried_in_either_method": [0, 2], "starts": {"HSE06": 1, "r²SCAN": 18}, "largest_force_ev_per_angstrom": 0.01, "relaxed_positions_of_atoms_that_moved_over_0.15_angstrom": {"Hf3": [3.42, 10.62, 8.25], "Hf4": [6.46, 2.65, 9.68], "Hf5": [10.98, 4.0, 5.39], "Hf7": [7.0, 9.33, 3.47], "Hf9": [5.18, 0.71, 5.34], "Hf14": [6.01, 4.17, 4.55], "Hf17": [2.67, 3.64, 4.7], "O18": [5.28, 10.76, 8.83], "O19": [6.94, 2.27, 5.14], "O22": [4.68, 1.43, 2.25], "O23": [4.34, 2.46, 4.91], "O25": [1.23, 10.81, 5.03], "O26": [1.25, 10.94, 7.67], "O27": [5.42, 8.1, 3.8], "O28": [8.76, 7.29, 6.16], "O32": [10.46, 10.28, 6.45], "O36": [5.59, 4.49, 6.4], "O37": [0.4, 1.92, 8.53], "O38": [9.33, 2.79, 5.46], "O40": [4.81, 1.63, 10.42], "O42": [6.67, 2.29, 0.52], "O43": [2.39, 2.59, 3.0], "O45": [8.9, 2.7, 2.55], "O47": [8.47, 5.97, 8.45], "O48": [2.59, 0.87, 0.92], "O49": [6.36, 3.43, 2.63], "O53": [7.1, 0.84, 2.78], "O56": [3.95, 11.09, 6.23], "O58": [7.5, 5.46, 4.57], "O59": [9.94, 5.8, 10.59], "O60": [7.69, 4.21, 10.34], "O63": [8.55, 0.62, 6.05], "O64": [1.71, 7.95, 0.24], "O65": [6.13, 0.66, 7.07], "O66": [0.97, 8.69, 6.54], "O73": [7.2, 0.85, 9.49], "O74": [5.0, 3.69, 8.82], "O75": [7.84, 10.64, 7.95], "O77": [1.09, 2.84, 5.68], "O78": [8.25, 5.72, 1.57], "O79": [8.36, 7.87, 3.74], "O80": [10.14, 5.83, 4.43], "O82": [11.04, 4.38, 7.29], "O83": [5.53, 10.79, 4.17], "O84": [8.72, 8.0, 0.34], "O85": [9.13, 8.6, 8.38], "O87": [7.73, 2.81, 7.79], "O89": [2.92, 9.31, 9.6], "Si90": [3.1, 1.27, 2.41], "Si91": [8.07, 2.19, 6.39], "Si95": [6.17, 1.91, 2.01], "Si96": [6.54, -0.11, 8.43], "Si99": [3.28, 1.44, 10.71], "Si102": [9.34, 6.59, 0.77], "As108": [9.24, 4.66, 9.43]}}]}